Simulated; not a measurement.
{"formula": "Fe2RhPt2", "space_group": "C2/m", "property": "orbital make-up of the electronic states", "method": {"name": "r²SCAN, with Löwdin's projections of the states", "program": "our DFT code", "known_error": "In our tests on 61 crystals, our DFT code and VASP agreed within 0.05 eV on a centre and 1 point on a share nine times in ten, but another choice of orbitals often changes a share by 10 to 60% of itself, and typically moves a centre by 0.1 eV, or by 0.3 for an early metal's d and 0.7 for a metal's p."}, "notes": ["Our DFT code projects the states on free atoms' orbitals, made orthogonal by Löwdin's method, and our own script averages over energy, so counts and shares are approximate.", "A shell's centre is the mean energy of the middle 80% of its filled states, over all its element's atoms, and its marks are the means around their 10% and 90% points. Its count includes its share of the bonds, so a formally empty shell has one too.", "Energies are from the Fermi level, and states are counted down to −12 eV. A shell may have gaps between its marks, so its centre is a mean and needn't be a level. Weight in a distant band can pull a mark far out, and the centre too.", "Densities of states are of both spins, and are converged to about 5%, except beside narrow peaks and in dips. Those at the Fermi level are averaged over about 0.1 eV, so beside a steep edge they take in its tail.", "The rest of the states lies in shells that aren't named, such as most elements' outer s, or in no orbital, as between the atoms. Most metals' empty p shells aren't projected on, so their neighbours' counts and shares take in part of that weight.", "These states are calculated without spin–orbit coupling, which would split Pt 5d.", "The remaining notes are on the crystal's structure and ground state.", "r²SCAN puts the magnetic metals Cr, Fe and Co too low in energy beside many of their compounds, so one that has been made can seem unstable, most of all where that element is among its competing phases.", "The magnetic orders were compared without spin–orbit coupling, which is strong on Rh, and can change which is lowest.", "r²SCAN can give a metal moments that are too large, or that the real one lacks, and can choose the wrong order."], "structure": {"cell": {"a": 8.324, "b": 3.894, "c": 5.772, "beta": 131.4}, "sites": [["Fe", "4i", 0.4121, 0, 0.2122], ["Rh", "2a", 0, 0, 0], ["Pt", "4i", 0.2045, 0, 0.6201]], "relaxed_in": "r²SCAN", "starting_structure": "a calculated one from the Alexandria database"}, "values": {"filled_shells": {"Fe 3d": {"electrons_per_atom": 6.5, "centre_eV": -3.53, "lower_mark_eV": -5.6, "upper_mark_eV": -1.0}, "Rh 4d": {"electrons_per_atom": 8.4, "centre_eV": -2.61, "lower_mark_eV": -5.5, "upper_mark_eV": -0.7}, "Pt 5d": {"electrons_per_atom": 9.0, "centre_eV": -3.71, "lower_mark_eV": -5.9, "upper_mark_eV": -1.1}}, "states_at_the_fermi_level_per_eV_per_atom": 0.58, "mean_states_per_eV_per_atom_in_ranges_from_the_fermi_level": {"−1.5 to 0 eV": 1.06, "−0.3 to 0 eV": 0.61, "0 to 0.3 eV": 0.59, "0 to 1.5 eV": 0.85}, "shares_at_the_fermi_level_percent": {"Fe 3d": 46, "Rh 4d": 20, "Pt 5d": 19, "the rest": 16}, "states_at_the_fermi_level_per_eV_per_atom_of_its_element": {"Fe 3d": 0.67, "Rh 4d": 0.57, "Pt 5d": 0.28}}, "ground_state": {"method": "r²SCAN", "program": "our DFT code", "energy_above_hull_meV_per_atom": 46, "magnetic_order": "ferromagnetic"}, "notes_on_the_results": {"notes": ["Within 1.5 eV of the Fermi level the density of states, per eV and atom and averaged over about 0.1 eV, is highest (1.48) at −0.75 eV. Within 1.5 eV of the Fermi level it is lowest (0.58) at +0.05 eV."]}, "run_times": {"this_property": ["Our DFT code, r²SCAN single point with density of states (5 atoms, 11×11×11 k-mesh, 20×20×20 k-mesh for the density of states, spin-polarised): 1.7 min on 16 vCPUs (AMD EPYC)."]}}